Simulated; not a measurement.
{"formula": "Li2TlAgCl6", "space_group": "R3", "property": "band gap", "method": {"name": "HSE06, without phonons or spin–orbit coupling, but for the values that name the coupling", "program": "dft", "known_error": "In our tests on 80 compounds of Cu or Ag, HSE06 missed the measured gap by 0.35 eV on average, and was usually too narrow."}, "notes": ["HSE06's band edges were sought on its k-mesh, at points where the ground state's bands lie at or near their edges, and where its own levels pointed to a narrower gap. So a place that symmetry doesn't fix is usually taken from those bands, and is only rough.", "The change that spin–orbit coupling makes to the gap is from HSE06 made self-consistent with it.", "In our tests on five halides of Tl or Pb, HSE06's gap with the coupling was 0.4 to 1.0 eV narrower than the measured one.", "Coordinates of k are in the reciprocal axes of the conventional cell."], "values": {"band_gap_eV": 2.26, "gap_type": "indirect, but nearly direct", "valence_top_at": "near k = (0, 0, 0.29)", "conduction_bottom_at": "Γ", "least_direct_gap_eV": 2.27, "least_direct_gap_at": "Γ", "band_gap_with_spin_orbit_eV": 2.24, "gap_type_with_spin_orbit": "direct, or nearly so", "least_direct_gap_with_spin_orbit_eV": 2.24}, "structure": {"cell": {"a": 6.553, "c": 18.012}, "sites": [["Li", "3a", 0, 0, 0], ["Li", "3a", 0, 0, 0.4949], ["Tl", "3a", 0, 0, 0.6887], ["Ag", "3a", 0, 0, 0.202], ["Cl", "9b", 0.0038, 0.3181, 0.0923], ["Cl", "9b", 0.0112, 0.6374, 0.2598]], "relaxed_in": "r²SCAN", "starting_structure": "a calculated one from the Alexandria database"}, "ground_state": {"method": "r²SCAN", "program": "dft", "energy_above_hull_meV_per_atom": 6, "band_gap_eV": 1.36, "band_gap_with_spin_orbit_eV": 1.34, "magnetic_order": "none"}, "notes_on_the_results": {"notes": ["At their nearest, the two edges' k-points lie 0.10 Å⁻¹ apart."]}, "run_times": {"this_property": ["HSE06 single point with band energies, 2 runs (10 atoms): 12 s (16 k-points, bands at 1 k-point) and 43 s (4×4×4 k-mesh, bands at 2 k-points) on 16 vCPUs (Intel Xeon).", "HSE06+SOC single point with band energies (10 atoms, 16 k-points, bands at 1 k-point): 99 s on 16 vCPUs (Intel Xeon).", "Together these used 41 vCPU-minutes."]}}